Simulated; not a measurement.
{"material": "amorphous Mg₀.₇Si₀.₃O₁.₃ on 4H-SiC", "family": "amorphous insulators on GaN and silicon carbide", "design": {"channel": "4H-SiC", "host": "Mg", "guest": "Si", "share": 0.3, "nitrogen": 0}, "what": "one cell of amorphous Mg₀.₇Si₀.₃O₁.₃", "formula": "Mg38O70Si16", "method": "Quenched from the melt with the learned potential PET-MAD, which also gave the vibrations, and relaxed with its cell in r²SCAN (our DFT code). The gap with vibrations is from one snapshot, so its difference from the gap at rest is noisy. A gap is at Γ. It passes over one filled level for every 20 anions, and up to as many empty ones that are spread over fewer than ten atoms. The optical permittivity is from r²SCAN in VASP.", "check_against_measurements": {"summary": "Barriers for holes were compared with 18 photoemission values from three groups, mostly of simple oxides on GaN. A change of insulator within one group's values was 0.63 eV off, against 1.03 eV for predicting no change, but among the metal oxides alone it was hardly better than predicting no change. Barriers for electrons failed the same check (1.6 eV off, no better than no change), and oxynitrides, the interface's own dipole and the other properties are unchecked.", "properties": {"barrier for holes": {"bar": "missed, with an error in a change of 0.63 eV, where 0.5 was allowed and predicting no change gives 1.03", "least_change_taken_as_resolved": "0.65 eV"}}, "failed": {"barrier for electrons": "an error in a change of 1.63 eV, against a bar of 0.50 and 1.60 for predicting no change"}}, "known_limit": "Against 12 measured cases on GaN and SiC, ten of this method's conduction edges were within about 0.8 eV, as often high as low. MgO's was about 3 eV too low, and that of an oxide of Al and Ti 1.5 eV too high. So a change in the barrier for electrons between insulators was no better than predicting none.", "caveats": ["By our own rule, a cell is partly crystallised if its cations' strongest Bragg peak is over half a perfect crystal's. Glassy ones have 0.15 to 0.4 of it, and some lie between.", "The hybrid's gaps of these glasses can miss those of real films by about 2 eV either way. Silica's is 9.9 eV against a measured 8.9 (Afanas'ev and Stesmans, 2000), and MgO's barriers on GaN are 2.3 eV for holes and 0.1 for electrons, against a measured 1.2 and 2.8 (Supardan and colleagues, 2019)."], "quench_ps": 14.7, "partly_crystallised": false, "density_g_cm3": 2.799, "optical_permittivity_zz": 2.591, "gap_ev": {"r2scan": 3.994, "hse06": 5.041, "dielectric_dependent_pbe0": 7.112, "dielectric_dependent_pbe0_with_vibrations": 6.888}, "cations": {"Mg": {"anions_around": 4.579, "median_bond_angstrom": 2.009}, "Si": {"anions_around": 4.062, "median_bond_angstrom": 1.636}}, "largest_force_left_ev_angstrom": 0.038, "structure_from_learned_potential": {"lattice_angstrom": [[11.406, 0.0, 0.0], [0.0, 11.406, 0.0], [0.0, 0.0, 11.406]], "sites_fractional": [["O", 0.4261, 0.1882, 0.3733], ["Si", 0.1008, 0.4207, 0.5316], ["O", 0.494, 0.6944, 0.0151], ["Mg", 0.3193, 0.6234, 0.5452], ["Si", 0.2493, 0.0676, 0.6536], ["Mg", 0.8247, 0.8137, 0.4556], ["Mg", 0.3157, 0.3167, 0.63], ["O", 0.5205, 0.4559, 0.0639], ["O", 0.0758, 0.4519, 0.1037], ["O", 0.0502, 0.1246, 0.414], ["Mg", 0.3187, 0.6958, 0.9816], ["Mg", 0.697, 0.3188, 0.5199], ["Si", 0.5584, 0.9461, 0.3933], ["Mg", 0.7722, 0.9634, 0.2181], ["O", 0.7505, 0.7791, 0.8632], ["O", 0.2869, 0.8362, 0.882], ["Mg", 0.4987, 0.4853, 0.3359], ["O", 0.4746, 0.6086, 0.4653], ["Mg", 0.0438, 0.874, 0.8747], ["O", 0.1397, 0.2901, 0.2492], ["O", 0.2526, 0.7687, 0.2746], ["Mg", 0.6855, 0.1202, 0.6351], ["Mg", 0.8476, 0.2033, 0.0718], ["Si", 0.0035, 0.966, 0.0901], ["Mg", 0.8036, 0.7421, 0.0223], ["Mg", 0.3868, 0.3532, 0.1189], ["Mg", 0.5349, 0.8654, 0.0811], ["Si", 0.0619, 0.554, 0.0038], ["O", 0.937, 0.6166, 0.0454], ["O", 0.2414, 0.3074, 0.0374], ["O", 0.569, 0.2212, 0.9033], ["O", 0.0798, 0.9051, 0.1905], ["Mg", 0.9252, 0.558, 0.3401], ["O", 0.7094, 0.9679, 0.7103], ["O", 0.3095, 0.5843, 0.8515], ["O", 0.9034, 0.05, 0.1411], ["O", 0.3803, 0.3589, 0.8135], ["Mg", 0.6013, 0.6856, 0.8505], ["O", 0.3396, 0.9726, 0.711], ["O", 0.7213, 0.245, 0.1847], ["O", 0.2135, 0.6033, 0.419], ["O", 0.9502, 0.8486, 0.022], ["Mg", 0.5483, 0.5604, 0.6123], ["Mg", 0.2737, 0.9743, 0.9905], ["Mg", 0.2139, 0.4446, 0.3293], ["Mg", 0.8247, 0.4888, 0.0684], ["O", 0.5578, 0.6176, 0.229], ["Si", 0.3463, 0.8341, 0.7494], ["O", 0.622, 0.1686, 0.4845], ["O", 0.0434, 0.75, 0.7646], ["O", 0.687, 0.4809, 0.5506], ["O", 0.3101, 0.1163, 0.5346], ["O", 0.2545, 0.001, 0.3126], ["O", 0.3777, 0.4956, 0.6437], ["Si", 0.495, 0.1291, 0.9839], ["Mg", 0.8774, 0.0972, 0.4275], ["O", 0.7066, 0.8619, 0.0993], ["Mg", 0.6093, 0.843, 0.6361], ["Mg", 0.0187, 0.168, 0.6455], ["Si", 0.1497, 0.7144, 0.3615], ["O", 0.7845, 0.3522, 0.9832], ["O", 0.3627, 0.4288, 0.2625], ["O", 0.0379, 0.6719, 0.2833], ["O", 0.0073, 0.324, 0.5757], ["O", 0.8708, 0.557, 0.6817], ["O", 0.8849, 0.8462, 0.6147], ["Mg", 0.011, 0.2842, 0.3726], ["O", 0.2214, 0.3541, 0.4883], ["O", 0.1214, 0.5092, 0.6386], ["O", 0.83, 0.4507, 0.2397], ["O", 0.5007, 0.9994, 0.513], ["O", 0.1047, 0.8167, 0.4494], ["O", 0.8711, 0.9422, 0.3591], ["Mg", 0.2739, 0.2449, 0.883], ["O", 0.8079, 0.1125, 0.9321], ["O", 0.0955, 0.0096, 0.982], ["O", 0.3597, 0.111, 0.9431], ["Mg", 0.1542, 0.6191, 0.7682], ["Mg", 0.9816, 0.1285, 0.8994], ["O", 0.6407, 0.8388, 0.446], ["O", 0.6978, 0.6012, 0.0382], ["Mg", 0.093, 0.8351, 0.619], ["O", 0.6284, 0.3676, 0.3443], ["O", 0.122, 0.0079, 0.6377], ["O", 0.157, 0.6593, 0.0286], ["O", 0.0423, 0.4541, 0.4035], ["Si", 0.3216, 0.8926, 0.2575], ["Mg", 0.5657, 0.1901, 0.2745], ["Mg", 0.5447, 0.3036, 0.7594], ["O", 0.4947, 0.2065, 0.1094], ["Mg", 0.8716, 0.7195, 0.75], ["Mg", 0.9819, 0.4216, 0.7374], ["Mg", 0.7933, 0.2585, 0.8386], ["Mg", 0.2435, 0.1634, 0.3764], ["O", 0.4543, 0.8666, 0.3244], ["O", 0.5586, 0.0027, 0.9814], ["O", 0.8618, 0.0845, 0.5982], ["Si", 0.1176, 0.3126, 0.1079], ["Mg", 0.0721, 0.9641, 0.3531], ["O", 0.939, 0.9827, 0.7926], ["O", 0.2211, 0.1894, 0.7275], ["Mg", 0.6263, 0.3194, 0.0373], ["O", 0.5379, 0.5292, 0.7915], ["O", 0.7013, 0.2757, 0.6955], ["Si", 0.4699, 0.1495, 0.5042], ["Si", 0.7555, 0.339, 0.2872], ["O", 0.2663, 0.7521, 0.6601], ["Mg", 0.5416, 0.7173, 0.3614], ["Si", 0.8532, 0.9675, 0.6827], ["O", 0.6835, 0.6842, 0.6392], ["O", 0.4838, 0.7909, 0.7465], ["Si", 0.7754, 0.5861, 0.5805], ["Mg", 0.0468, 0.7435, 0.132], ["O", 0.8319, 0.6408, 0.4595], ["O", 0.0178, 0.2346, 0.047], ["Mg", 0.724, 0.961, 0.9258], ["Si", 0.5659, 0.5891, 0.0898], ["Si", 0.3976, 0.4976, 0.7865], ["O", 0.621, 0.0216, 0.2926], ["O", 0.4673, 0.2372, 0.62], ["O", 0.8341, 0.2693, 0.3873], ["O", 0.059, 0.5086, 0.8716], ["O", 0.361, 0.8973, 0.1197], ["O", 0.9618, 0.2547, 0.7889]]}, "structure_after_r2scan": {"lattice_angstrom": [[11.091, 0.148, -0.041], [0.148, 11.489, -0.171], [-0.041, -0.171, 11.612]], "sites_fractional": [["O", 0.4222, 0.1842, 0.379], ["Si", 0.0925, 0.4022, 0.5342], ["O", 0.4891, 0.6959, 0.0155], ["Mg", 0.33, 0.6366, 0.5402], ["Si", 0.2528, 0.0671, 0.6542], ["Mg", 0.8456, 0.8155, 0.4512], ["Mg", 0.3095, 0.3288, 0.6325], ["O", 0.5098, 0.4584, 0.059], ["O", 0.0471, 0.4471, 0.0868], ["O", 0.0543, 0.1294, 0.4018], ["Mg", 0.3141, 0.6962, 0.9746], ["Mg", 0.7036, 0.3209, 0.5226], ["Si", 0.5666, 0.9461, 0.3944], ["Mg", 0.774, 0.9592, 0.2266], ["O", 0.7427, 0.7875, 0.8698], ["O", 0.2812, 0.8389, 0.8798], ["Mg", 0.4978, 0.4943, 0.3354], ["O", 0.4885, 0.6216, 0.4642], ["Mg", 0.0507, 0.8693, 0.8754], ["O", 0.1355, 0.3051, 0.2372], ["O", 0.2567, 0.7643, 0.2821], ["Mg", 0.685, 0.1231, 0.6348], ["Mg", 0.8415, 0.1977, 0.0713], ["Si", 0.0, 0.9609, 0.0884], ["Mg", 0.7956, 0.7431, 0.0264], ["Mg", 0.3793, 0.3594, 0.122], ["Mg", 0.5379, 0.8645, 0.0906], ["Si", 0.0555, 0.5548, 0.9984], ["O", 0.9311, 0.623, 0.0425], ["O", 0.2365, 0.3192, 0.0288], ["O", 0.5588, 0.2181, 0.9057], ["O", 0.0767, 0.8994, 0.1884], ["Mg", 0.926, 0.5543, 0.3384], ["O", 0.7125, 0.9726, 0.712], ["O", 0.3063, 0.5949, 0.8375], ["O", 0.8946, 0.0452, 0.139], ["O", 0.3755, 0.3699, 0.8038], ["Mg", 0.5961, 0.6895, 0.8571], ["O", 0.3435, 0.9769, 0.7201], ["O", 0.7158, 0.2473, 0.1846], ["O", 0.2117, 0.6024, 0.4258], ["O", 0.9477, 0.8464, 0.0168], ["Mg", 0.558, 0.5661, 0.6112], ["Mg", 0.2738, 0.974, 0.9966], ["Mg", 0.2125, 0.4405, 0.3391], ["Mg", 0.8296, 0.4852, 0.0701], ["O", 0.5582, 0.613, 0.2247], ["Si", 0.3457, 0.8382, 0.7503], ["O", 0.6249, 0.1741, 0.4877], ["O", 0.0439, 0.7496, 0.7607], ["O", 0.7003, 0.4833, 0.549], ["O", 0.3156, 0.1035, 0.5366], ["O", 0.252, 0.9952, 0.3179], ["O", 0.385, 0.5034, 0.6347], ["Si", 0.4919, 0.1281, 0.9894], ["Mg", 0.8807, 0.1038, 0.4314], ["O", 0.702, 0.8345, 0.1397], ["Mg", 0.6121, 0.8448, 0.633], ["Mg", 0.0223, 0.169, 0.6556], ["Si", 0.1495, 0.711, 0.3621], ["O", 0.7805, 0.3489, 0.9874], ["O", 0.3608, 0.4317, 0.2666], ["O", 0.0402, 0.6639, 0.2792], ["O", 0.9925, 0.3171, 0.5809], ["O", 0.8856, 0.5616, 0.6774], ["O", 0.8905, 0.8492, 0.6128], ["Mg", 0.0092, 0.2821, 0.3506], ["O", 0.2149, 0.3333, 0.4845], ["O", 0.1332, 0.4798, 0.645], ["O", 0.8268, 0.4485, 0.2407], ["O", 0.5145, 0.0004, 0.5167], ["O", 0.0939, 0.8136, 0.4468], ["O", 0.8801, 0.9484, 0.3629], ["Mg", 0.2776, 0.2498, 0.8785], ["O", 0.8066, 0.1129, 0.927], ["O", 0.0946, 0.0045, 0.9868], ["O", 0.3536, 0.1101, 0.9473], ["Mg", 0.1446, 0.6102, 0.76], ["Mg", 0.9848, 0.1249, 0.9015], ["O", 0.6554, 0.8406, 0.4429], ["O", 0.6949, 0.5957, 0.0304], ["Mg", 0.0931, 0.8363, 0.6172], ["O", 0.6222, 0.3692, 0.3477], ["O", 0.1231, 0.0094, 0.6325], ["O", 0.1587, 0.6493, 0.0319], ["O", 0.0361, 0.4468, 0.4117], ["Si", 0.3232, 0.8873, 0.2616], ["Mg", 0.5602, 0.1926, 0.2775], ["Mg", 0.5408, 0.2992, 0.7625], ["O", 0.4893, 0.2087, 0.1117], ["Mg", 0.866, 0.7242, 0.7507], ["Mg", 0.9805, 0.4159, 0.739], ["Mg", 0.7947, 0.2599, 0.8426], ["Mg", 0.2404, 0.155, 0.3894], ["O", 0.4608, 0.8663, 0.3264], ["O", 0.5635, 0.0021, 0.9919], ["O", 0.8656, 0.0856, 0.6], ["Si", 0.1104, 0.316, 0.0991], ["Mg", 0.07, 0.963, 0.3495], ["O", 0.9471, 0.9826, 0.791], ["O", 0.2206, 0.1916, 0.7245], ["Mg", 0.6198, 0.3206, 0.0389], ["O", 0.5421, 0.5367, 0.7886], ["O", 0.7018, 0.2774, 0.7002], ["Si", 0.4702, 0.1488, 0.5069], ["Si", 0.7506, 0.3404, 0.2872], ["O", 0.2686, 0.7636, 0.6527], ["Mg", 0.5629, 0.7181, 0.3546], ["Si", 0.8604, 0.971, 0.6806], ["O", 0.6951, 0.6887, 0.6402], ["O", 0.4871, 0.7932, 0.7476], ["Si", 0.7879, 0.5896, 0.5773], ["Mg", 0.0436, 0.7394, 0.1326], ["O", 0.84, 0.6433, 0.4589], ["O", 0.0163, 0.2245, 0.0486], ["Mg", 0.7201, 0.9691, 0.8988], ["Si", 0.5621, 0.5884, 0.0862], ["Si", 0.3998, 0.5062, 0.7765], ["O", 0.6221, 0.0259, 0.2983], ["O", 0.4625, 0.2361, 0.6229], ["O", 0.8331, 0.27, 0.3831], ["O", 0.0537, 0.5119, 0.8669], ["O", 0.3588, 0.8948, 0.1254], ["O", 0.9674, 0.2539, 0.7972]]}, "run_times": ["r²SCAN and HSE06 on the channel's crystal in our DFT code (8 atoms): 8 s on 16 vCPUs (Intel Xeon).", "melt, quench and vibrations of the glass with PET-MAD, 6 runs (124 atoms): 2,793 to 3,827 s each on 4 vCPUs (AMD EPYC).", "r²SCAN relaxation of the glass in our DFT code, 6 runs (124 atoms): 147 to 289 s each on 16 vCPUs (AMD EPYC, Intel Xeon).", "levels of the glass in our DFT code, once with HSE06 and twice with dielectric-dependent PBE0, 6 runs (124 atoms): 283 to 440 s each on 16 vCPUs (AMD EPYC, Intel Xeon).", "melt and quench of the insulator on the channel with PET-MAD, 10 runs (295 atoms): 744 to 2,264 s each on 16 vCPUs (AMD EPYC, Intel Xeon).", "r²SCAN relaxation of the stack in our DFT code, 10 runs (391 atoms): 143 to 557 s each on 16 vCPUs (AMD EPYC, Intel Xeon)."]}